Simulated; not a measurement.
{"material": "amorphous Hf₆₁Sc₃₉ oxide", "family": "amorphous high-κ oxides", "design": {"base": "Hf", "second": "Sc", "second_percent": 39, "third": null, "third_percent": 0, "fourth": null, "fourth_percent": 0, "nitrogen": 0}, "nominal_atomic_percent": {"Hf": 21.75, "O": 64.35, "Sc": 13.9}, "method": "One cell of this glass, which learned potentials quenched from the melt and DFT then relaxed. One cell's values scatter about the glass's. Springs kept the hot anions from pairing. So fast a quench leaves more disorder than a real glass has, and the composition may really crystallise or unmix. VASP then calculated the cells in r²SCAN+rVV10 at one k-point, without spin. A cell counts as relaxed if no force is over 0.15 eV/Å. A learned potential proposes how the ions follow a strain or a field, and directions in which it slides are pinned. That can leave one cell's modulus a fifth too high. The moduli are Voigt's averages, an upper bound. Neighbours are counted within 1.32 times the cation's usual distance to its three nearest anions, and their means are over the cations. The mean bond length averages each kind of bond's median. The formation energy is from the elements' crystals and molecules, whose runs had their own cutoff and k-meshes, with no correction. The electrons' responses are plain r²SCAN's. The spectrum is of independent electrons on a finer mesh, with the empty bands raised by HSE06's shift. Tauc's line is fitted where α is 30,000 to 200,000 per cm, and no gap is given where it ends well below the cells' lowest transitions. The index is at 633 nm, from ε∞ in a finite field, with that spectrum's dispersion.", "check_against_measurements": {"summary": "Against measurements on dense films and bulk glasses of oxides and oxynitrides, this method's mean error, and its root-mean-square error in a change, were: density 1% low and 5% (45 cases); Young's modulus 18% low and 21% (29 cases); index 1% high and 3% (34 cases); dielectric constant κ 3% low and 37% (76 cases); Tauc gap 13% low and 23% (31 cases, and 1 with no value). Over amorphous materials of all sorts, they were 1% high and 2% for 50 bond lengths, and 1% high and 13% for 53 coordination numbers. No formation energy or thermal conductivity was compared.", "properties": {"density": {"bar": "met", "least_change_taken_as_resolved": "12%"}, "Young's modulus": {"bar": "missed, with an error in a change of 21% (23% among films), against a bar of 11% and 64% for predicting no change", "least_change_taken_as_resolved": "26%"}, "refractive index": {"bar": "missed, with an error in a change of 4.1% among films, against a bar of 3.5% and 19% for predicting no change", "least_change_taken_as_resolved": "7%"}, "dielectric constant κ": {"bar": "missed, with an error in a change of 37% (45% among films), against a bar of 15% and 90% for predicting no change", "least_change_taken_as_resolved": "57%"}, "Tauc gap": {"bar": "missed, with an error in a change of 23%, against a bar of 9% and 39% for predicting no change", "least_change_taken_as_resolved": "26%"}, "mean bond length": {"bar": "missed, with an error in a change of 2.7% among films, against a bar of 2% and 22% for predicting no change", "least_change_taken_as_resolved": "4%"}, "mean coordination number": {"bar": "missed, with an error in a change of 13% (15% among films), against a bar of 10% and 69% for predicting no change", "least_change_taken_as_resolved": "17%"}}}, "atoms_in_the_cell": {"Hf": 22, "O": 65, "Sc": 14}, "density_g_per_cm3": 7.16, "youngs_modulus_gpa": 123.148, "mean_coordination": 6.028, "mean_bond_length_angstrom": 2.094, "formation_energy_ev_per_atom": -3.744, "bulk_modulus_gpa": 101.291, "shear_modulus_gpa": 47.461, "failures": [], "structure_from_the_learned_potential": {"cubic_cell_side_angstrom": 10.933, "positions_angstrom": {"Hf": [[7.288, 3.191, 7.998], [0.152, 10.429, 10.291], [6.973, 3.235, 2.961], [2.058, 8.831, 7.286], [3.774, 3.437, 2.263], [5.727, 9.447, 1.604], [2.515, 2.276, 9.877], [3.063, 9.426, 4.191], [8.484, 0.509, 1.891], [10.522, 2.264, 8.265], [6.0, 7.249, 4.053], [5.64, 9.609, 6.419], [6.184, 1.817, 10.754], [10.896, 10.277, 5.129], [4.889, 5.188, 9.744], [8.593, 7.966, 0.366], [1.795, 7.538, 10.171], [0.762, 4.656, 0.31], [8.342, 1.266, 5.293], [5.248, 8.697, 9.491], [1.7, 5.007, 7.821], [6.843, 6.379, 7.079]], "O": [[10.277, 8.486, 4.188], [7.13, 1.541, 9.037], [8.737, 7.41, 7.539], [5.47, 2.642, 1.595], [10.836, 5.71, 7.122], [3.886, 10.108, 2.507], [10.085, 0.32, 0.839], [5.842, 5.713, 5.399], [8.976, 2.424, 6.929], [5.224, 7.468, 2.223], [2.952, 5.049, 6.267], [5.678, 4.551, 7.797], [6.693, 0.18, 0.901], [8.655, 3.288, 4.293], [7.963, 7.063, 3.783], [6.717, 9.47, 8.245], [5.183, 3.384, 3.952], [4.52, 9.786, 10.929], [3.301, 5.182, 3.203], [0.675, 3.38, 6.792], [6.493, 2.73, 6.141], [0.766, 3.488, 9.494], [6.781, 8.054, 5.904], [7.044, 1.279, 3.612], [2.242, 6.993, 8.168], [1.561, 7.669, 5.627], [1.712, 0.735, 10.904], [1.643, 1.434, 8.213], [1.041, 8.966, 0.639], [10.835, 1.259, 5.596], [1.253, 10.127, 3.311], [4.195, 7.911, 5.076], [7.988, 2.411, 1.191], [10.093, 4.418, 1.339], [10.06, 0.379, 8.755], [4.352, 10.6, 5.195], [2.434, 7.696, 3.108], [3.181, 4.314, 9.115], [2.884, 1.782, 2.925], [9.152, 3.684, 9.21], [8.493, 6.166, 10.376], [8.898, 10.205, 5.939], [8.269, 4.952, 7.074], [3.715, 2.294, 5.995], [1.515, 9.298, 9.139], [4.377, 1.816, 10.016], [6.511, 3.905, 10.117], [10.872, 9.066, 6.937], [10.381, 5.618, 4.54], [9.322, 0.14, 3.717], [5.808, 6.803, 8.774], [3.776, 7.157, 10.406], [0.44, 6.031, 9.688], [1.632, 6.345, 0.978], [6.657, 0.316, 6.036], [1.946, 10.39, 5.84], [7.533, 4.937, 2.057], [4.092, 9.214, 7.755], [9.56, 8.962, 9.906], [9.901, 7.191, 1.713], [4.405, 4.911, 0.755], [8.174, 9.353, 1.934], [6.286, 9.281, 3.722], [6.632, 8.303, 0.062], [2.214, 3.347, 0.775]], "Sc": [[8.308, 4.257, 0.235], [2.31, 0.277, 1.867], [2.824, 6.385, 4.759], [8.3, 9.101, 4.012], [4.809, 4.02, 6.002], [0.603, 8.191, 2.431], [5.259, 1.416, 4.948], [1.891, 1.635, 6.244], [8.876, 9.47, 7.912], [10.473, 7.256, 5.87], [9.851, 4.138, 5.776], [3.586, 6.517, 1.633], [9.231, 5.707, 2.898], [9.512, 5.819, 8.658]]}}, "structure_relaxed_by_dft": {"cubic_cell_side_angstrom": 10.908, "positions_angstrom": {"Hf": [[7.276, 3.184, 7.984], [0.151, 10.4, 10.302], [6.959, 3.22, 2.927], [2.045, 8.853, 7.295], [3.766, 3.421, 2.267], [5.635, 9.447, 1.587], [2.525, 2.243, 9.832], [3.023, 9.399, 4.191], [8.48, 0.497, 1.918], [10.519, 2.243, 8.217], [5.98, 7.218, 4.016], [5.609, 9.561, 6.362], [6.186, 1.793, 10.722], [10.853, 10.271, 5.139], [4.885, 5.165, 9.728], [8.551, 7.941, 0.399], [1.779, 7.509, 10.152], [0.775, 4.607, 0.301], [8.307, 1.279, 5.304], [5.237, 8.67, 9.451], [1.699, 4.994, 7.816], [6.836, 6.379, 7.057]], "O": [[10.218, 8.473, 4.215], [7.165, 1.518, 9.017], [8.725, 7.4, 7.504], [5.437, 2.589, 1.587], [10.808, 5.69, 7.099], [3.808, 10.09, 2.482], [10.136, 0.358, 0.916], [5.836, 5.705, 5.382], [8.961, 2.443, 6.908], [5.195, 7.459, 2.191], [2.966, 5.06, 6.27], [5.664, 4.534, 7.779], [6.688, 0.161, 0.92], [8.633, 3.331, 4.262], [7.94, 7.044, 3.729], [6.701, 9.414, 8.189], [5.18, 3.373, 3.931], [4.478, 9.786, 10.869], [3.32, 5.171, 3.216], [0.704, 3.389, 6.759], [6.507, 2.708, 6.114], [0.773, 3.447, 9.466], [6.797, 8.036, 5.844], [7.054, 1.277, 3.589], [2.203, 6.998, 8.14], [1.577, 7.719, 5.595], [1.737, 0.71, 10.864], [1.664, 1.427, 8.157], [1.013, 8.926, 0.661], [10.791, 1.278, 5.639], [1.204, 10.089, 3.333], [4.204, 7.903, 5.056], [7.969, 2.396, 1.175], [10.072, 4.386, 1.326], [10.056, 0.374, 8.751], [4.325, 10.58, 5.158], [2.407, 7.66, 3.097], [3.165, 4.314, 9.113], [2.832, 1.788, 2.972], [9.147, 3.687, 9.17], [8.459, 6.156, 10.345], [8.868, 10.212, 5.961], [8.245, 4.945, 7.05], [3.732, 2.294, 5.972], [1.502, 9.286, 9.147], [4.404, 1.841, 9.917], [6.505, 3.876, 10.086], [10.837, 9.057, 6.94], [10.393, 5.628, 4.527], [9.313, 0.159, 3.747], [5.805, 6.777, 8.76], [3.768, 7.138, 10.371], [0.451, 5.98, 9.651], [1.629, 6.299, 0.963], [6.627, 0.298, 5.992], [1.938, 10.398, 5.833], [7.492, 4.929, 2.021], [4.076, 9.178, 7.726], [9.525, 8.94, 9.918], [9.878, 7.135, 1.715], [4.394, 4.881, 0.762], [8.232, 9.336, 1.959], [6.245, 9.263, 3.694], [6.601, 8.31, 0.074], [2.227, 3.3, 0.773]], "Sc": [[8.299, 4.24, 0.216], [2.214, 0.302, 1.89], [2.814, 6.377, 4.762], [8.254, 9.08, 4.041], [4.813, 4.012, 5.98], [0.563, 8.169, 2.456], [5.249, 1.402, 4.908], [1.902, 1.652, 6.191], [8.858, 9.467, 7.915], [10.467, 7.257, 5.88], [9.848, 4.143, 5.761], [3.563, 6.492, 1.63], [9.209, 5.645, 2.9], [9.486, 5.81, 8.639]]}}, "run_times": ["melt and quench on the learned potential PET-MAD-S 1.6 (with VASP's single points, to correct its pressure), 6 runs (101 atoms): 5,157 to 11,955 s each on 4 vCPUs (AMD EPYC, Intel Xeon).", "r²SCAN+rVV10 relaxation in VASP, 6 runs (101 atoms): 387 to 2,012 s each on 16 vCPUs (AMD EPYC, Intel Xeon).", "r²SCAN response to a field in VASP, 4 runs (101 atoms): 1,565 to 1,963 s each on 16 vCPUs (AMD EPYC, Intel Xeon).", "r²SCAN+rVV10 force constants in VASP, 4 runs (101 atoms): 665 to 1,001 s each on 16 vCPUs (AMD EPYC, Intel Xeon).", "r²SCAN+rVV10 elastic constants in VASP, 5 runs (101 atoms): 1,140 to 2,588 s each on 16 vCPUs (AMD EPYC, Intel Xeon).", "HSE06 levels in VASP, 4 runs (101 atoms): 176 to 278 s each on 16 vCPUs (AMD EPYC).", "r²SCAN optical spectrum in VASP, 4 runs (101 atoms): 518 to 976 s each on 16 vCPUs (AMD EPYC).", "r²SCAN+rVV10 elastic constants in VASP, with no result: 953 s on 16 vCPUs (AMD EPYC)."]}